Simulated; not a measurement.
{"subject": "Segregation of C as an interstitial to the coincidence interface of tetragonal MoSi2(110) with Ti(0001)", "series": ["Guests as interstitials at the coincidence interface of tetragonal MoSi2(110) with Ti(0001), in which the guest changes", "C as an interstitial at the interfaces of MoSi2 (C11b), in which the other material or the faces that meet changes"], "method": "Plane-wave PAW r²SCAN, at a cutoff of 450 eV, with no spin–orbit coupling, zero-point energy or entropy. The periodic cell has 108 sites and one guest for every 0.71 nm² of the interface, 9.0 Å from its images. Its size is fixed, and its second interface, whose atoms are held, is 13.5 Å away across the MoSi2. The learned potential PET-MAD proposed forms at the interface from 66 starts. r²SCAN relaxed 6 of those forms, mostly the likeliest to be lowest. The perfect crystal, in a cell of 81 sites, was searched likewise. Throughout, the perfect crystal included, the guest is an added atom. It may prefer another sort of site, which isn't compared here. A guest beside a vacancy wasn't tried, and a large one may lie lower there. Nor was it tried on the sites of the Ti or inside that, where it may lie lower. Relaxations ran to 0.015 eV/Å, looser than the program's default, on 6 k-points with a Gaussian smearing of 0.25 eV. Each energy is a single point on 35 k-points, at a smearing of 0.15 eV, with a search for lower electronic states, extrapolated to no smearing. In those the program solves a few k-points and interpolates to the rest, which isn't its default, and the search's trials take a coarser mesh. The other cells' meshes are about as dense. The other methods are such single points on r²SCAN's lowest structures, scaled to their own volume of MoSi2: PBEsol (390 eV, lengths × 0.9978) and RPBE (390 eV, lengths × 1.0101). Neighbours are an element's atoms up to 1.25 times as far as its nearest. A Bader charge is left out where the program warned that the basins are ill-defined. A segregation energy is a form's energy less that of the guest's lowest form in the perfect crystal, so a negative one means that the interface binds it. The perfect crystal's two low forms were also relaxed in r²SCAN in a cell of 432 sites, where that method puts the other one lower. That changes its lowest energy by -0.12 eV in r²SCAN, -0.04 eV in PBEsol and -0.03 eV in RPBE, and the segregation energies count from there. Whether the guest would dissolve or precipitate isn't tested.", "known_errors": "In our tests on 6 cases at interfaces, twice the area moved the lowest segregation energy by 0.04 eV on average (8% of the mean size, and at most 0.11 eV), and the change in the work of separation by 0.07 eV on average (8% of the mean size, and at most 0.18 eV). Harder searches on other potentials found a form over 0.05 eV lower, in the bulk or at the interface, in none of 20 random cases, and on the faces in 4 of 20. None of those tests had a compound wire or SiO2. An added guest in a conducting compound has many forms. In MoSi2 and WSi2 a defect's energy can converge slowly with the cell's size. So a weak binding's sign may differ at a lower coverage. ", "lab_check": "Too few measurements could be compared to pass or fail our segregation energies at interfaces. Against the only one, a loosely measured enthalpy at Al's interface with Al₂O₃, r²SCAN bound the guest too weakly, by 57% of the measured size.", "clean_interface": {"method": "r²SCAN", "surface_cells_of_wire_and_partner": [4, 9], "angle_between_their_shortest_lattice_vectors_deg": 0.1, "wire_strain_percent": 0, "partner_principal_strains_percent": [2.8, 2.5], "wire_thickness_A": 13.5, "partner_thickness_A": 9.2, "wire_atoms_in_a_full_layer": 12, "wire_atoms_added_at_the_interface": 0, "wires_outer_layers": [{"atoms": 12, "spacing_from_the_partners_first_layer_A": 2.31}], "pairs_across_the_interface": {"Mo-Ti": {"shortest_A": 2.55, "within_3.77_A": {"pairs_per_nm2": 26.8, "mean_A": 3.3}}, "Si-Ti": {"shortest_A": 2.43, "within_3.25_A": {"pairs_per_nm2": 24.0, "mean_A": 2.73}}}, "work_of_separation_J_m2": 3.98, "work_of_parting_one_layer_within_the_wire_J_m2": 3.75, "found_by": "learned potentials' searches over translations and the number of the wire's formula units, with the lowest forms relaxed in r²SCAN. The orientation and termination were chosen, and the interface was kept sharp."}, "in_the_perfect_crystal": [{"form": "interstitial", "r²SCAN": {"nearest_site_of_the_clean_cell_A": 1.62, "guest_to_neighbours_A": {"Si": [1.84, 1.84, 1.95], "Mo": [2.03, 2.19]}, "guest_Voronoi_volume_A3": 8.4, "largest_move_of_the_host_A": 0.23, "guest_Bader_charge_e": -2.57}}, {"form": "interstitial", "r²SCAN": {"nearest_site_of_the_clean_cell_A": 1.29, "guest_to_neighbours_A": {"Si": [1.7, 1.7], "Mo": [2.23, 2.23, 2.3, 2.3]}, "guest_Voronoi_volume_A3": 8.8, "largest_move_of_the_host_A": 0.42, "guest_Bader_charge_e": -2.6, "above_the_lowest_eV": 0.05}}], "at_the_interface": [{"form": "interstitial, 1.1 Å from the plane, towards the Ti", "such_places_per_nm2": 2.82, "r²SCAN": {"nearest_site_of_the_clean_cell_A": 1.56, "guest_to_neighbours_A": {"Ti": [2.0, 2.0, 2.17, 2.21, 2.27], "Mo": [2.21]}, "guest_Voronoi_volume_A3": 9.9, "largest_move_of_the_host_A": 0.45, "segregation_energy_eV": -5.24}}, {"form": "interstitial, 1.1 Å from the plane, towards the Ti", "such_places_per_nm2": 1.41, "r²SCAN": {"nearest_site_of_the_clean_cell_A": 1.55, "guest_to_neighbours_A": {"Ti": [2.0, 2.0, 2.2, 2.21, 2.26], "Mo": [2.24]}, "guest_Voronoi_volume_A3": 10.0, "largest_move_of_the_host_A": 0.45, "segregation_energy_eV": -5.18}}, {"form": "interstitial, 0.2 Å from the plane", "such_places_per_nm2": 2.82, "r²SCAN": {"nearest_site_of_the_clean_cell_A": 1.38, "guest_to_neighbours_A": {"Si": [1.84, 1.93], "Ti": [2.06, 2.25, 2.28], "Mo": [2.42, 2.46]}, "guest_Voronoi_volume_A3": 9.2, "largest_move_of_the_host_A": 0.47, "segregation_energy_eV": -4.43}}, {"form": "interstitial, 0.4 Å from the plane, towards the Ti", "such_places_per_nm2": 2.82, "r²SCAN": {"nearest_site_of_the_clean_cell_A": 1.48, "guest_to_neighbours_A": {"Ti": [1.99, 2.11, 2.13], "Si": [2.02], "Mo": [2.15]}, "guest_Voronoi_volume_A3": 10.4, "largest_move_of_the_host_A": 0.52, "segregation_energy_eV": -4.25}}, {"form": "interstitial, on the plane", "such_places_per_nm2": 1.41, "r²SCAN": {"nearest_site_of_the_clean_cell_A": 1.47, "guest_to_neighbours_A": {"Si": [1.86, 2.04], "Ti": [1.99, 2.19, 2.19], "Mo": [2.48, 2.48]}, "guest_Voronoi_volume_A3": 9.2, "largest_move_of_the_host_A": 0.39, "segregation_energy_eV": -4.05}}, {"form": "interstitial, 1.3 Å from the plane, towards the Ti", "such_places_per_nm2": 2.82, "r²SCAN": {"nearest_site_of_the_clean_cell_A": 1.1, "guest_to_neighbours_A": {"Ti": [1.95, 2.03, 2.18, 2.23, 2.28], "Mo": [2.49]}, "guest_Voronoi_volume_A3": 10.4, "largest_move_of_the_host_A": 0.86, "segregation_energy_eV": -3.76}}], "lowest_form": {"segregation_energy_eV": {"r²SCAN": -5.24, "PBEsol": -5.1, "RPBE": -4.78}, "agreement": "The methods agree on the sign. In r²SCAN, PBEsol and RPBE the interface binds the guest. They span 0.46 eV, or 9% of the largest."}, "cohesion": {"method": "The cell is parted between its two materials by 13 Å of vacuum, with a dipole correction, and relaxed. The change in the work of separation is the guest's energy on the faces less that in its lowest form at the interface (Rice and Wang's measure), so a positive one strengthens it and a negative one embrittles it. This is ideal brittle parting, with no plasticity, and it matters only as far as the guest gathers there. r²SCAN relaxed 5 of the potential's forms on the faces. The two materials stay joined at the cell's second interface.", "lab_check": "This sort missed its lab check, of the sign of a guest's effect on adhesion. With the guest in the lowest form that counted on either face, r²SCAN (in some cases r²SCAN+rVV10) had the right sign in 12 of 13 cases where it lowers a measured adhesion, and in 6 of 11 where it raises one (3 of 11 before we found values on oxides' faces unsound, and stopped counting them). With the guest kept on the wire's face those were 9 of 13 and 9 of 11. Most of the measurements are loose, and a bare face can be far more reactive than a real one.", "doubts": ["Some of these results are doubtful; see the notes after them."], "with_the_guest_on_the_face_of_the_wire": {"form": "added, 0.9 Å beyond the outermost plane of the face of MoSi2", "r²SCAN": {"guest_to_neighbours_A": {"Si": [1.78, 1.78], "Mo": [2.37, 2.38]}, "largest_move_of_the_host_A": 0.27, "guest_Bader_charge_e": -2.28, "change_in_work_function_eV": 0.49, "segregation_energy_eV": -4.15}, "change_in_work_of_separation_eV_per_guest": {"r²SCAN": 1.09, "PBEsol": 1.34, "RPBE": 0.95}, "at_this_coverage": {"r²SCAN": {"J_m2": 0.25, "percent_of_the_clean_work": 6.2}}, "agreement": "The methods agree on the sign. In r²SCAN, PBEsol and RPBE it raises the work of this parting, which isn't the easiest. They span 0.39 eV, or 29% of the largest."}, "with_the_guest_on_the_face_of_the_other_material": {"form": "added, 0.2 Å beyond the outermost plane of the face of Ti", "r²SCAN": {"guest_to_neighbours_A": {"Ti": [2.0, 2.01, 2.1, 2.21, 2.24]}, "largest_move_of_the_host_A": 0.67, "change_in_work_function_eV": 0.08, "segregation_energy_eV": -5.21}, "change_in_work_of_separation_eV_per_guest": {"r²SCAN": 0.04, "PBEsol": 0.05, "RPBE": 0.01}, "at_this_coverage": {"r²SCAN": {"J_m2": 0.01, "percent_of_the_clean_work": 0.2}}, "agreement": "In r²SCAN, PBEsol and RPBE the value is within 0.05 eV of zero."}, "notes_on_the_results": {"doubts": ["In r²SCAN, PBEsol and RPBE, on the faces, the cell without the guest is magnetic, and the guest can change its moments.", "The clean MoSi2 parts more easily within itself, so this isn't where the joint would break, and its own atoms may also gain by staying on the other face."]}}, "structure": {"about": "The lowest form at the interface, relaxed in r²SCAN, in Å, from the guest outwards. The interface is normal to z.", "cell": [[9.035, 0.0, 0.0], [4.496, 7.837, 0.0], [-0.394, -0.228, 22.774]], "atoms": "C 0.00 0.00 0.00; Ti -2.00 0.08 0.04; Ti 2.00 0.10 0.03; Ti 0.01 -0.54 2.10; Mo 0.01 0.07 -2.21; Ti 0.00 -2.20 -0.12; Ti 0.03 2.26 -0.05; Si -2.23 -1.29 -2.14; Si 2.23 -1.27 -2.16; Ti -1.70 1.84 2.28; Si -2.23 1.43 -2.17; Si 2.23 1.46 -2.14; Ti 1.69 1.82 2.36; Si 0.00 -2.58 -2.52; Si -0.01 2.74 -2.47; Ti 2.94 -0.95 2.45; Ti -3.03 -2.59 0.09; Ti -2.98 -0.97 2.47; Ti 3.06 2.74 0.07; Ti 1.44 -3.35 2.29; Ti -1.44 -3.36 2.33; Ti -4.51 -0.03 0.48; Si -1.12 -0.57 -4.47; Si 1.13 0.74 -4.47; Ti -1.47 0.04 4.56; Ti 1.53 0.02 4.67; Mo 4.52 0.09 -2.16; Mo -2.25 -3.83 -2.33; Mo 2.28 -3.83 -2.33; Mo 1.16 -1.85 -4.53; Mo -1.15 2.02 -4.53; Ti -0.04 -2.48 4.58; Ti 0.02 2.67 4.53; Ti 4.50 1.88 2.38; Si -4.48 -2.57 -2.16; Si 3.41 -0.56 -4.42; Si -3.40 0.73 -4.42; Si 4.48 2.74 -2.16; Si -1.14 -3.19 -4.58; Si 1.14 3.36 -4.56; Mo -3.38 -1.87 -4.48; Mo 3.38 2.04 -4.49; Ti -4.52 -3.51 2.25; Ti -2.97 -2.64 4.69; Ti 3.05 2.77 4.71; Ti 4.47 0.09 4.68; Ti -5.98 -2.59 0.03; Ti 5.96 2.72 0.01; Mo 0.01 0.08 -6.77; Ti -0.05 -0.78 6.85; Ti -1.51 1.81 6.61; Si 0.03 -2.52 -6.78; Si -2.26 -1.22 -6.76; Si 2.27 -1.22 -6.77; Si 2.27 1.39 -6.76; Si -2.25 1.39 -6.78; Ti 1.45 1.83 6.91; Si -0.02 2.68 -6.79; Ti -2.96 -0.76 6.90; Ti 2.99 -0.81 7.06; Ti 1.51 -3.47 6.85; Si -5.64 -3.17 -4.51; Si 5.64 3.34 -4.51; Ti -5.96 -2.57 4.67; Ti -1.50 -3.42 7.07; Ti 5.97 2.73 4.59; Mo -2.25 -3.84 -6.78; Mo 2.27 -3.84 -6.77; Mo 4.53 0.08 -6.75; Ti 4.57 1.83 6.90; Si -4.49 -2.52 -6.76; Si 4.50 2.68 -6.76; Ti -4.52 -3.46 6.91; Si 0.77 0.45 9.08; Si -1.11 -0.56 -9.05; Si 1.12 0.73 -9.05; Si -1.49 -0.88 9.08; Mo 1.14 -1.88 -9.01; Mo -1.13 2.04 -9.04; Mo -1.52 1.80 9.16; Mo 0.75 -2.11 9.29; Si -1.13 -3.19 -9.02; Si 3.42 -0.56 -9.01; Si -3.39 0.73 -9.02; Si 0.80 3.15 9.10; Si 1.12 3.34 -9.03; Mo -3.38 -1.88 -9.02; Mo 3.39 2.04 -9.02; Si -3.84 0.47 9.10; Mo 3.00 1.80 9.27; Si 2.99 -0.82 9.50; Si -1.49 -3.41 9.51; Mo -3.78 -2.11 9.27; Si 5.20 3.17 9.08; Si -5.64 -3.20 -9.05; Si 5.66 3.35 -9.05; Mo 0.01 0.08 -11.31; Si -6.05 -3.36 9.08; Si 0.04 -2.52 -11.23; Si 2.24 -1.24 -11.23; Si -2.25 -1.22 -11.32; Si 2.26 1.39 -11.32; Si -0.41 2.45 11.39; Si -2.64 1.16 11.38; Mo 4.55 0.09 -11.26; Mo 2.23 3.98 -11.26; Si -4.50 -2.54 -11.32; Si 4.52 2.69 -11.32; Mo 6.78 3.99 -11.31"}, "run_times": ["relaxations with the learned potential PET-MAD, which propose the guest's sites, 4 runs (81 to 108 atoms): 134 to 252 s each on 16 vCPUs (AMD EPYC).", "r²SCAN relaxation, 17 runs (81 to 109 atoms): 51 to 492 s each on 8 vCPUs (AMD EPYC, Intel Xeon).", "r²SCAN single point, with a search for lower electronic states, in the DFT code, 11 runs (81 to 109 atoms): 231 to 1,401 s each on 8 vCPUs (AMD EPYC, Intel Xeon).", "PBEsol stresses of the perfect crystal, for its lattice, in the DFT code (3 atoms): 20 s on 16 vCPUs (AMD EPYC).", "PBEsol single point, with a search for lower electronic states, in the DFT code, 6 runs (81 to 109 atoms): 136 to 1,229 s each on 8 vCPUs (AMD EPYC, Intel Xeon).", "RPBE stresses of the perfect crystal, for its lattice, in the DFT code (3 atoms): 19 s on 16 vCPUs (AMD EPYC).", "RPBE single point, with a search for lower electronic states, in the DFT code, 6 runs (81 to 109 atoms): 157 to 506 s each on 8 vCPUs (AMD EPYC, Intel Xeon).", "r²SCAN single point, with a search for lower electronic states, in the DFT code, in which at least one calculation stopped for want of memory (109 atoms): 2,347 s on 8 vCPUs (Intel Xeon).", "r²SCAN single point, with a search for lower electronic states, in the DFT code, 4 runs (109 atoms): 1,132 to 7,893 s each on 16 vCPUs (AMD EPYC, Intel Xeon).", "r²SCAN relaxation, in which at least one calculation stopped for want of memory, 8 runs: 247 to 1,832 s each on 8 vCPUs (AMD EPYC, AMD EPYC 9755, Intel Xeon).", "r²SCAN relaxation (108 atoms): 30 s on one H200.", "r²SCAN relaxation, 7 runs (108 to 109 atoms): 601 to 1,481 s each on 16 vCPUs (AMD EPYC, Intel Xeon).", "r²SCAN single point, with a search for lower electronic states, in the DFT code (108 atoms): 89 s on one H200.", "PBEsol single point, with a search for lower electronic states, in the DFT code, 4 runs (108 to 109 atoms): 1,195 to 3,606 s each on 16 vCPUs (Intel Xeon).", "RPBE single point, with a search for lower electronic states, in the DFT code, 4 runs (108 to 109 atoms): 867 to 3,247 s each on 16 vCPUs (AMD EPYC, Intel Xeon).", "rev-vdW-DF2 stresses of the perfect crystal, for its lattice, in the DFT code (3 atoms): 36 s on 16 vCPUs (Intel Xeon).", "rev-vdW-DF2 single point, with a search for lower electronic states, in the DFT code, 2 runs (81 to 82 atoms): 119 to 213 s each on 8 vCPUs (AMD EPYC, Intel Xeon).", "r²SCAN relaxation, 2 runs (433 atoms): 17 to 21 s each on one H100.", "r²SCAN single point, with a search for lower electronic states, in the DFT code, 3 runs (432 to 433 atoms): 51 to 92 s each on one H100.", "PBEsol single point, with a search for lower electronic states, in the DFT code, 3 runs (432 to 433 atoms): 25 to 34 s each on one H100.", "RPBE single point, with a search for lower electronic states, in the DFT code, 3 runs (432 to 433 atoms): 22 to 35 s each on one H100.", "rev-vdW-DF2 single point, with a search for lower electronic states, in the DFT code, 3 runs (432 to 433 atoms): 28 to 34 s each on one H100."]}